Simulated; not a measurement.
{"formula": "Cs4PbBr6", "space_group": "R-3c", "property": "relaxed structure and ground state", "method": {"name": "r²SCAN-L", "program": "VASP 6.6.1", "in_general": "The crystal is relaxed with density functional theory in VASP, a plane-wave PAW code, using r²SCAN-L, a meta-GGA functional that takes the density's Laplacian in place of the orbitals' kinetic energy, with spin. DFT starts from a learned potential's guess (PET-MAD or PET-OMat) where that lies near the starting structure, and from the starting structure too where the guess goes far. A few collinear magnetic orders are tried wherever a moment survives, and the relaxation keeps the starting symmetry unless such an order lowers it. All this is at 0 K, for perfectly ordered crystals, without zero-point energy, spin–orbit coupling, a Hubbard U or long-range dispersion forces. VASP gives the energies, forces and stresses, and our own optimiser moves the atoms and the cell, with the stress corrected for the finite cutoff. With moments it converges badly in VASP at these settings. In our tests on 16 small magnets a tenth of its runs failed, and only four crystals had a result after four or more hours on 16 CPUs. Four elements that it doesn't take here converged in it to energies that seem too low by over 0.1 eV per atom, and a compound could do the same.", "caveats": ["Spin–orbit coupling, which is left out, may narrow this gap. In our tests on 186 insulators with lead, pooled over methods from PBE and r²SCAN to hybrids and G₀W₀, it took 0.3 eV off the gap in the median, and up to 1.4.", "In our tests this functional took one or more elements, which it isn't run on, to energies that seem too low by over 0.1 eV per atom. A compound could do the same."]}, "structure": {"cell": {"a": 13.764, "c": 17.34}, "sites": [["Cs", "6a", 0, 0, 0.25], ["Cs", "18e", 0.3765, 0, 0.25], ["Pb", "6b", 0, 0, 0], ["Br", "36f", 0.0293, 0.1934, 0.398]], "relaxed_in": "r²SCAN-L", "starting_structure": "a measured one from the Crystallography Open Database", "before_relaxation": {"space_group": "R-3c", "cell": {"a": 13.722, "c": 17.299}, "sites": [["Cs", "6a", 0, 0, 0.25], ["Cs", "18e", 0.3751, 0, 0.25], ["Pb", "6b", 0, 0, 0], ["Br", "36f", 0.029, 0.1926, 0.3985]]}}, "values": {"volume_Å3_per_atom": 43.1, "density_g_per_cm3": 4.27, "formation_energy_eV_per_atom": -1.749, "band_gap_eV": 4.1, "least_direct_gap_eV": 4.1, "magnetic_order": "none"}, "measured": ["Measured at an unlisted temperature: a = 13.722 Å and c = 17.299 Å (Chemistry of Materials, 2017; COD 4002857). The relaxed volume is 0.8% larger. In the measured cell, the relaxed fractional coordinates put every atom within 0.02 Å of its measured place."], "notes_on_the_results": {"notes": ["Relaxed Cs₄PbBr₆: space group R-3c, 22 atoms in the primitive cell, 43.10 Å³ per atom, 4.27 g/cm³", "Neighbours: Cs1 has 6 Br at 3.57 Å [distorted CsBr₆ trigonal prism]. Cs2 has 8 Br at 3.70 to 3.82 Å. Pb has 6 Br at 3.05 Å [PbBr₆ octahedron]. Br has 1 Pb at 3.05 Å and 5 Cs at 3.57 to 3.82 Å.", "Formation energy: −1.749 eV per atom, from bcc Cs (space group Im-3m), fcc Pb (space group Fm-3m) and solid Br₂ (space group Cmce).", "Magnetism: no moments survive from a start with parallel spins.", "Band gap (r²SCAN-L): 4.10 eV, direct, at Γ. Spin–orbit coupling, which is left out, may narrow this gap. In our tests on 186 insulators with lead, pooled over methods from PBE and r²SCAN to hybrids and G₀W₀, it took 0.3 eV off the gap in the median, and up to 1.4."]}, "run_times": {"this_calculation": ["The learned potential PET-MAD, first guess at the structure, which DFT may not use (22 atoms): 13 s on 4 vCPUs (AMD EPYC).", "VASP, r²SCAN-L single point (22 atoms, 2×2×2 k-mesh, spin-polarised, light settings): 20 min on 4 vCPUs (AMD EPYC).", "The learned potential PET-OMat, finite-difference Hessian to precondition DFT's relaxation, 2 runs (22 atoms): 8 to 12 s each on 4 vCPUs.", "VASP, r²SCAN-L relaxation, 2 runs (22 atoms, 3 steps): 14 min (2×2×2 k-mesh) and 15 min (3×3×3 k-mesh) on 16 vCPUs (AMD EPYC).", "VASP, r²SCAN-L single point with band energies (22 atoms, 3×3×3 k-mesh, bands at 30 k-points): 9.8 min on 16 vCPUs (Intel Xeon).", "Together these used 12 vCPU-hours."]}}